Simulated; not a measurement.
{"formula": "Sr2MnGaO5", "space_group": "Fmmm", "property": "electric field gradients and quadrupole couplings", "method": {"name": "r²SCAN+U (U = 1.7 eV on Mn)", "program": "dft", "known_error": "In our tests on 74 crystals, none a known magnet or with a U, 83 quadrupole couplings lay typically 10% from the measured ones, but small ones can be far off, and in four salts with nearly degenerate d orbitals Fe's Mössbauer splittings were mostly 1.6 to 3 times too large."}, "notes": ["The gradients are for atoms at rest. Vzz is the tensor's principal value of largest size. A coupling is the size of eQVzz/h, for the isotope's tabulated quadrupole moment Q (Stone, IAEA, INDC(NDS)-0833, 2021). A site's number counts its element's sites in the structure's order.", "The gradients are those of the magnetic state, whose order, uneven filling of the orbitals or slight distortion can give a site a gradient or an asymmetry that the structure's symmetry forbids. Where it makes a site's atoms differ, the largest is given. An NQR line leaves out the hyperfine field of that order, which would split it.", "The remaining notes are on the crystal's structure and ground state.", "The crystal lies 21 meV per atom above another structure of this formula, a measured one (COD 1525541) in space group Ima2.", "In our tests on oxides, the gap in r²SCAN with a U missed measured ones by 0.5 eV on average, and was about as often too wide as too narrow.", "r²SCAN+U can choose the wrong magnetic order, or give one to a crystal that really has none."], "caution": "Some of these results are doubtful; see the notes after them.", "structure": {"cell": {"a": 7.605, "b": 7.694, "c": 16.49}, "sites": [["Sr", "16m", 0, 0.2384, 0.1385], ["Mn", "8d", 0.25, 0, 0.25], ["Ga", "8g", 0.3174, 0, 0], ["O", "8f", 0.25, 0.25, 0.25], ["O", "8h", 0, 0.3276, 0], ["O", "8i", 0, 0, 0.2547], ["O", "16n", 0.2301, 0, 0.1037]], "relaxed_in": "r²SCAN+U (U = 1.7 eV on Mn)", "starting_structure": "a calculated one from the Materials Project"}, "values": {"sites": {"Sr": {"Vzz_1e21_V_per_m2": -6.69, "asymmetry": 0.23, "isotope": "87Sr", "quadrupole_coupling_size_MHz": 49.3, "highest_NQR_line_MHz": 8.18}, "Mn": {"Vzz_1e21_V_per_m2": 1.25, "asymmetry": 0.64, "isotope": "55Mn", "quadrupole_coupling_size_MHz": 9.95, "highest_NQR_line_MHz": 2.79}, "Ga": {"Vzz_1e21_V_per_m2": -9.84, "asymmetry": 0.62, "Vzz_axis": "along c", "isotope": "69Ga", "quadrupole_coupling_size_MHz": 40.7, "highest_NQR_line_MHz": 21.6}, "O1": {"Vzz_1e21_V_per_m2": 9.23, "asymmetry": 0.45, "isotope": "17O", "quadrupole_coupling_size_MHz": 5.71, "highest_NQR_line_MHz": 1.65}, "O2": {"Vzz_1e21_V_per_m2": -6.51, "asymmetry": 0.92, "isotope": "17O", "quadrupole_coupling_size_MHz": 4.03, "highest_NQR_line_MHz": 1.08}, "O3": {"Vzz_1e21_V_per_m2": 9.05, "asymmetry": 0.45, "isotope": "17O", "quadrupole_coupling_size_MHz": 5.6, "highest_NQR_line_MHz": 1.62}, "O4": {"Vzz_1e21_V_per_m2": 8.34, "asymmetry": 0.07, "isotope": "17O", "quadrupole_coupling_size_MHz": 5.16, "highest_NQR_line_MHz": 1.55}}}, "ground_state": {"method": "r²SCAN+U", "program": "dft", "energy_above_hull_meV_per_atom": 21, "magnetic_order": "antiferromagnetic"}, "notes_on_the_results": {"notes": ["By Löwdin's projections, Ga's p orbital along the axis of Vzz holds 0.47 electrons, and the two across it 0.42 each on average. These counts move charge from anions to cations, so they compare only between sites with like neighbours, and to about 0.03 electron. In our tests an imbalance of under 0.2 electron followed the gradient poorly.", "Where the asymmetry is near 1, Vzz's sign and axis say little.", "The remaining notes are on the crystal's structure and ground state.", "The crystal's relaxation began in space group C2/m with 18 atoms in the primitive cell, and ended within 0.03 Å of the higher symmetry of space group Fmmm.", "The electrons with a U may settle in several states, and this is the lowest that a search found in this cell."]}, "run_times": {"this_property": ["r²SCAN+U single point with electric field gradients (18 atoms, 147 k-points, spin-polarised): 22 s on 16 vCPUs (AMD EPYC).", "r²SCAN+U single point (18 atoms, 147 k-points, spin-polarised): 25 s on 16 vCPUs (AMD EPYC).", "Together these used 13 vCPU-minutes."]}}